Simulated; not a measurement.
{"material": "Al0.67Sc0.33N with Si on 8.33% of the cation sites and C on 8.33% of the anion sites, stress-free", "wanted": "its permittivity, stiffness and piezoelectric constants", "series": ["Wurtzites with 4 Si on cation sites and 4 C on anion sites, in a cell of 48 formula units, stress-free: the host changes", "Al0.67Sc0.33N with n Si on cation sites and n C on anion sites, in a cell of 48 formula units, stress-free: the number n changes", "Al0.67Sc0.33N with 4 X on cation sites and 4 C on anion sites, in a cell of 48 formula units, stress-free: the element X changes"], "method": "Plane-wave PAW DFT in our DFT code, at 0 K, in a neutral periodic cell of 48 formula units, Al28Sc16Si4C4N44, with a smooth cutoff centred at 570 eV (510 in HSE06). Structures were searched with the learned potential PET-MAD, and relaxed on the forces of r²SCAN+rVV10. The cations are in one fixed quasi-random arrangement. Vacancies and guest anions are on the lowest sites that a search of the stress-free phase found. The cell's a and c are relaxed, and it keeps its hexagonal shape. Values in r²SCAN, PBEsol, LDA and HSE06 are each relaxed again in that functional, on its own lattice. Gaps are between the last filled and the first empty level on four k-points that include Γ, after a search for lower electronic states. Optical permittivities and Born charges are by perturbation theory, on k-points that our DFT code refines. The ions' harmonic response, the stiffness and the Berry phases are by finite differences on the k-point (¼, ¼, ¼), and in HSE06 on those four points.", "definitions": "Permittivities are relative and at fixed strain, stiffnesses are at fixed field, and piezoelectric constants are the proper ones. All are those of one domain, with no part from moving walls, hopping defects or a change of phase. Axis 3 is c, from a cation to the anion that it bonds along c, and the tensors are averaged about it. d33f = e33/C33 and e31f = e31 − e33·C13/C33 are a clamped film's, kt² = e33²/(e33² + ε₀·ε33·C33), and the sound speed is the longitudinal one at open circuit. The effective polar frequency is that at which one vibration with all the Born charges' strength would give the ions' part of the permittivity. The shifts are means along axis 3, for a field or a strain along it, and linearity is tested only there. Coordinations are Hoppe's effective ones.", "known_errors": ["Mean errors of r²SCAN+rVV10 against measurements at room temperature, with marks that were set beforehand: undoped wurtzites' stiffness, 5% on 15 values (mark 10%); undoped wurtzites' piezoelectric constants, 17% on 6 values (mark 20%); undoped wurtzites' static permittivity, 8% on 5 values (mark 15%); AlScN's stiffness, 5% on 14 values (mark 10%) and 8% on 6 changes with doping (mark 50%); AlScN's piezoelectric constants e, 10% on 11 values (mark 20%) and 22% on 2 changes with doping (mark 50%); AlScN's piezoelectric constants d, 13% on 7 values (mark 30%); d33 in wurtzite alloys other than AlScN, 57% on 4 values (mark 30%), which misses; their gain in d33, 37% on 6 changes with doping (mark 50%); AlN alloys' coupling, 36% on 7 values (mark 30%) and 65% on 2 changes with doping (mark 50%), which misses; AlN alloys' sound speed, 6% on 5 values (mark 7%) and 20% on 3 changes with doping (mark 50%); AlN alloys' static permittivity, 19% on 8 values (mark 20%); wurtzites' optical permittivity, 12% on 11 values (mark 10%) and 37% on 5 changes with doping (mark 50%), which misses.", "For AlN and its alloys alone, the sizes were off by these amounts: static permittivity −35 to +15% (9 values); constants e −13 to +24% (14 values); constants d −22 to +28% (9 values); coupling −4 to +94% (7 values); stiffness −16 to +14% (19 values); optical permittivity −6 to −3% (3 values).", "Most alloys' measured values are films' or resonators', and laboratories differ by up to about half, so that error may not all be the method's. Strained films, GaN's piezoelectric constants and hosts other than AlN, GaN and ZnO weren't checked against measurements.", "Against denser k-meshes, in three alloys, the semilocal permittivities, stiffnesses and e33 moved by 0.2% at most, and the shears' e by under 2%.", "In 8 polar cells VASP, along our DFT code's patterns of shifts, differed on average by 12.6% in the ions' part of ε33, 1.2% in e33 and 0.3% in C33.", "In 12 nitride alloys, the standard deviation between two or three quasi-random arrangements was 0 to 8% in e33, 1 to 12% in d33f and 0 to 5% in ε33."], "phases": {"wurtzite": {"static_permittivity_33": {"r²SCAN+rVV10": 14.56, "r²SCAN": 14.53, "PBEsol": 15.78, "LDA": 15.61, "HSE06": 14.35}, "static_permittivity_11": {"r²SCAN+rVV10": 9.94, "r²SCAN": 9.98, "PBEsol": 10.56, "LDA": 10.38, "HSE06": 9.69}, "optical_permittivity_33": {"r²SCAN+rVV10": 5.55, "r²SCAN": 5.53, "PBEsol": 6.12, "LDA": 6.07, "HSE06": 5.25}, "optical_permittivity_11": {"r²SCAN+rVV10": 5.25, "r²SCAN": 5.22, "PBEsol": 5.72, "LDA": 5.68, "HSE06": 4.97}, "e33_C_per_m2": {"r²SCAN+rVV10": 2.78, "r²SCAN": 2.69, "PBEsol": 2.97, "LDA": 3.11, "HSE06": 2.8}, "e31_C_per_m2": {"r²SCAN+rVV10": -0.79, "r²SCAN": -0.76, "PBEsol": -0.82, "LDA": -0.86, "HSE06": -0.78}, "e15_C_per_m2": {"r²SCAN+rVV10": -0.22, "r²SCAN": -0.21, "PBEsol": -0.22, "LDA": -0.23, "HSE06": -0.21}, "d33_pm_per_V": {"r²SCAN+rVV10": 23.2, "r²SCAN": 21.8, "PBEsol": 30.2, "LDA": 31.3, "HSE06": 23.7}, "d31_pm_per_V": {"r²SCAN+rVV10": -8.1, "r²SCAN": -7.7, "PBEsol": -10.5, "LDA": -10.8, "HSE06": -8.2}, "d15_pm_per_V": {"r²SCAN+rVV10": -2.0, "r²SCAN": -1.9, "PBEsol": -2.2, "LDA": -2.2, "HSE06": -1.9}, "d33f_pm_per_V": {"r²SCAN+rVV10": 13.1, "r²SCAN": 12.59, "PBEsol": 15.78, "LDA": 15.99, "HSE06": 13.36}, "e31f_C_per_m2": {"r²SCAN+rVV10": -2.52, "r²SCAN": -2.38, "PBEsol": -2.87, "LDA": -3.06, "HSE06": -2.54}, "thickness_coupling_kt2_percent": {"r²SCAN+rVV10": 22.0, "r²SCAN": 20.8, "PBEsol": 25.1, "LDA": 26.5, "HSE06": 22.8}, "C33_GPa": {"r²SCAN+rVV10": 212, "r²SCAN": 214, "PBEsol": 188, "LDA": 194, "HSE06": 210}, "C11_GPa": {"r²SCAN+rVV10": 316, "r²SCAN": 314, "PBEsol": 299, "LDA": 313, "HSE06": 318}, "C12_GPa": {"r²SCAN+rVV10": 157, "r²SCAN": 152, "PBEsol": 154, "LDA": 165, "HSE06": 155}, "C13_GPa": {"r²SCAN+rVV10": 132, "r²SCAN": 129, "PBEsol": 130, "LDA": 138, "HSE06": 132}, "C44_GPa": {"r²SCAN+rVV10": 108, "r²SCAN": 107, "PBEsol": 102, "LDA": 107, "HSE06": 110}, "sound_speed_along_c_km_per_s": {"r²SCAN+rVV10": 8.95, "r²SCAN": 8.94, "PBEsol": 8.6, "LDA": 8.71, "HSE06": 8.94}, "gap_eV": {"r²SCAN+rVV10": 2.3, "r²SCAN": 2.32, "PBEsol": 1.93, "LDA": 1.88, "HSE06": 3.1}, "lattice_constants_A": {"r²SCAN+rVV10": [3.268, 4.956], "r²SCAN": [3.27, 4.974], "PBEsol": [3.275, 4.931], "LDA": [3.252, 4.877], "HSE06": [3.27, 4.953]}, "what_explains_them_in_r²SCAN+rVV10": {"c_over_a": 1.516, "mean_u": 0.3986, "least_and_most_buckling_of_a_column_A": [0.29, 0.66], "volume_per_cation_site_A3": 22.92, "density_g_per_cm3": 3.399, "by_element": {"Al": {"coordination": 4.0, "bond_A": 1.911, "bader_charge_e": 2.49, "born_charge_11_33_e": [2.65, 2.76], "shift_against_N_pm_per_MV_per_cm": 0.27, "shift_against_N_pm_per_percent_of_strain": 1.09}, "Sc": {"coordination": 4.0, "bond_A": 2.089, "bader_charge_e": 1.88, "born_charge_11_33_e": [3.03, 3.37], "shift_against_N_pm_per_MV_per_cm": 0.51, "shift_against_N_pm_per_percent_of_strain": 2.34}, "Si": {"coordination": 3.9, "bond_A": 1.819, "bader_charge_e": 3.03, "born_charge_11_33_e": [3.05, 3.17], "shift_against_N_pm_per_MV_per_cm": 0.21, "shift_against_N_pm_per_percent_of_strain": 0.53}, "N": {"coordination": 3.7, "bond_A": 1.935, "bader_charge_e": -2.29, "born_charge_11_33_e": [-2.82, -2.97]}, "C": {"coordination": 3.6, "bond_A": 1.954, "bader_charge_e": -2.79, "born_charge_11_33_e": [-2.72, -3.32], "shift_against_N_pm_per_MV_per_cm": -0.16, "shift_against_N_pm_per_percent_of_strain": -0.59}}, "largest_shear_stress_that_the_held_shape_leaves_GPa": 0.7, "vacancies'_and_guest_anions'_sites": [{"what": "C", "bonded_sites": ["Al", "Al", "Sc", "Si"], "nearest_dopant_A": 1.9}, {"what": "C", "bonded_sites": ["Al", "Sc", "Sc", "Si"], "nearest_dopant_A": 2.0}, {"what": "C", "bonded_sites": ["Al", "Al", "Si", "Si"], "nearest_dopant_A": 2.0}, {"what": "C", "bonded_sites": ["Al", "Sc", "Si", "Si"], "nearest_dopant_A": 1.9}], "effective_polar_frequency_11_33_per_cm": [615, 474], "ions'_part_of_the_permittivity_33": {"linear": 9.01, "between fields of ±1 MV/cm": 8.99}, "with_the_ions_clamped": {"e33_C_per_m2": -0.49, "C33_GPa": 374}, "ions'_part_of_e33_C_per_m2": {"linear": 3.27, "between strains of ±0.5%": 3.27}}}}, "changes": {"from": "AlN with Sc on 33.3% of the cation sites, stress-free", "the wurtzite phase's static permittivity along c": {"r²SCAN+rVV10": 1.63, "r²SCAN": 1.64, "PBEsol": 1.87, "LDA": 1.85, "HSE06": 1.57, "methods_agree_on_the_sign": "yes"}, "the wurtzite phase's e33, in C/m²": {"r²SCAN+rVV10": 0.26, "r²SCAN": 0.28, "PBEsol": 0.28, "LDA": 0.26, "HSE06": 0.27, "methods_agree_on_the_sign": "yes"}, "the wurtzite phase's d33 with its plane clamped, in pm/V": {"r²SCAN+rVV10": 1.04, "r²SCAN": 1.27, "PBEsol": 1.26, "LDA": 0.7, "HSE06": 1.19, "methods_agree_on_the_sign": "yes"}, "the wurtzite phase's thickness coupling kt², in %": {"r²SCAN+rVV10": 1.0, "r²SCAN": 1.5, "PBEsol": 1.1, "LDA": 0.1, "HSE06": 1.4, "methods_agree_on_the_sign": "too close to tell"}, "the wurtzite phase's C33, in GPa": {"r²SCAN+rVV10": 3, "r²SCAN": 1, "PBEsol": 3, "LDA": 7, "HSE06": 2, "methods_agree_on_the_sign": "too close to tell"}}, "r²SCAN+rVV10_structure_of_the_wurtzite_phase": {"cell_A": [[9.804, 0.0, 0.0], [0.0, 11.321, 0.0], [0.0, 0.0, 9.911]], "fractional_positions": {"Al": "0.0003 0.0081 0.0026; 0.1651 0.2402 0.0039; 0.9983 0.1603 0.2553; 0.9943 0.0089 0.5071; 0.1520 0.2569 0.5001; 0.9940 0.1736 0.7548; 0.1590 0.9258 0.2591; 0.9881 0.4932 0.5048; 0.9958 0.6715 0.7454; 0.1602 0.9212 0.7503; 0.3330 0.1688 0.2634; 0.5053 0.4066 0.2614; 0.5100 0.2480 0.5025; 0.3400 0.4999 0.0083; 0.5029 0.7448 0.9974; 0.5120 0.9185 0.2613; 0.5137 0.7481 0.5096; 0.5074 0.9105 0.7475; 0.8325 0.2430 0.0029; 0.6710 0.1600 0.2603; 0.6751 0.9977 0.5063; 0.8315 0.2523 0.5022; 0.6735 0.1652 0.7503; 0.8409 0.9210 0.2611; 0.6790 0.4992 0.5031; 0.8282 0.7512 0.5064; 0.6762 0.6641 0.7524; 0.8398 0.9223 0.7488", "Sc": "0.1574 0.4142 0.2234; 0.9940 0.5052 0.9733; 0.1637 0.7555 0.0043; 0.1560 0.7549 0.4802; 0.3369 0.9959 0.0042; 0.5017 0.2551 0.9993; 0.3386 0.9991 0.4871; 0.3282 0.1652 0.7363; 0.5033 0.4189 0.7361; 0.3448 0.6702 0.2478; 0.3250 0.4903 0.4823; 0.3276 0.6667 0.7397; 0.6709 0.9983 0.9978; 0.8293 0.4126 0.2329; 0.8332 0.7559 0.9949; 0.6715 0.6670 0.2476", "Si": "0.1597 0.4110 0.7633; 0.9927 0.6719 0.2600; 0.8301 0.4142 0.7599; 0.6562 0.4972 0.0009", "N": "0.9980 0.0025 0.1962; 0.1653 0.2289 0.1970; 0.9925 0.1690 0.4481; 0.1403 0.4121 0.4349; 0.9990 0.0111 0.6966; 0.1466 0.2635 0.6942; 0.9977 0.1689 0.9452; 0.9865 0.5296 0.1896; 0.9748 0.6556 0.4413; 0.1502 0.9346 0.4479; 0.1513 0.7601 0.6979; 0.9983 0.6780 0.9315; 0.1561 0.9295 0.9421; 0.3403 0.0012 0.2277; 0.5038 0.2433 0.2139; 0.3305 0.1867 0.4605; 0.5203 0.4110 0.4561; 0.3365 0.9834 0.7003; 0.5149 0.2429 0.6953; 0.3281 0.1664 0.9447; 0.5038 0.4343 0.9458; 0.3480 0.4883 0.2109; 0.5118 0.7674 0.1867; 0.3488 0.6724 0.4640; 0.5232 0.9072 0.4512; 0.3062 0.4836 0.6938; 0.5188 0.7470 0.6991; 0.3427 0.6613 0.9607; 0.5055 0.9000 0.9360; 0.6734 0.9988 0.2103; 0.8339 0.2315 0.1946; 0.6711 0.1621 0.4528; 0.8293 0.4120 0.4447; 0.6722 0.0005 0.6996; 0.8308 0.2596 0.6974; 0.6744 0.1684 0.9386; 0.6475 0.4929 0.1803; 0.8500 0.7590 0.2076; 0.6703 0.6627 0.4558; 0.8381 0.9168 0.4541; 0.6923 0.5025 0.6935; 0.8320 0.7555 0.7004; 0.6588 0.6491 0.9493; 0.8489 0.9271 0.9373", "C": "0.1809 0.4070 0.9534; 0.1508 0.7530 0.2286; 0.9954 0.4916 0.7128; 0.8034 0.4101 0.9474"}}, "run_times": ["one phase's search with PET-MAD, and its r²SCAN+rVV10 relaxations in our DFT code, 2 runs (96 atoms): 864 to 2,718 s each on 8 vCPUs (Intel Xeon).", "r²SCAN+rVV10 relaxations and responses to fields and strains, for 1 phase, in our DFT code (96 atoms): 908 s on 16 vCPUs (Intel Xeon).", "the phases relaxed again in r²SCAN, in our DFT code, with steps from PET-MAD (96 atoms): 41 s on 8 vCPUs (Intel Xeon).", "r²SCAN relaxations and responses to fields and strains, for 1 phase, in our DFT code (96 atoms): 482 s on 16 vCPUs (AMD EPYC).", "the phases relaxed again in PBEsol, in our DFT code, with steps from PET-MAD (96 atoms): 42 s on 8 vCPUs (Intel Xeon).", "PBEsol relaxations and responses to fields and strains, for 1 phase, in our DFT code (96 atoms): 355 s on 16 vCPUs (AMD EPYC).", "the phases relaxed again in LDA, in our DFT code, with steps from PET-MAD (96 atoms): 87 s on 8 vCPUs (Intel Xeon).", "LDA relaxations and responses to fields and strains, for 1 phase, in our DFT code (96 atoms): 433 s on 16 vCPUs (Intel Xeon).", "HSE06 relaxations and responses to fields and strains, for 1 phase, in our DFT code (96 atoms): 5,276 s on 16 vCPUs (AMD EPYC)."]}